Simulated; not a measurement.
{"material": "amorphous Ge₃₃Te₃₅Se₃₂", "family": "selector and phase-change alloys", "design": {"base": "Ge", "second": "Te", "second_percent": 35, "third": "Se", "third_percent": 32, "fourth": null, "fourth_percent": 0}, "nominal_atomic_percent": {"Ge": 33.0, "Se": 32.0, "Te": 35.0}, "method": "One cell of this glass, which learned potentials quenched from the melt and DFT then relaxed. One cell's values scatter about the glass's. The melts were cooled under a load, which was chosen to bring six trial glasses near their measured densities. So fast a quench leaves more disorder than a real glass has, and the composition may really crystallise or unmix. VASP then calculated the cells in r²SCAN+rVV10 at one k-point, without spin. A cell counts as relaxed if no force is over 0.15 eV/Å. A learned potential proposes how the ions follow a strain or a field, and directions in which it slides are pinned. That can leave one cell's modulus a fifth too high. The moduli are Voigt's averages, an upper bound. Neighbours are counted within 0.4 Å of the sum of their covalent radii but not across four-membered rings, and their means are over the atoms. The mean bond length averages each kind of bond's median. The formation energy is from the elements' crystals and molecules, whose runs had their own cutoff and k-meshes, with no correction. The electrons' responses are plain r²SCAN's. The spectrum is of independent electrons on a finer mesh, with the empty bands raised by HSE06's shift. Tauc's line is fitted where α is 100,000 to 400,000 per cm. The index is at 1550 nm, from that spectrum alone. The index leaves out the defects' absorption, below the Tauc gap or under 0.25 eV in r²SCAN. A nearly gapless cell's index can be a fifth from the others'.", "check_against_measurements": {"summary": "Against measurements on chalcogenide films and glasses, this method's mean error, and its root-mean-square error in a change, were: density 3% low and 4% (32 cases, and 1 with no value); Young's modulus 14% low and 20% (32 cases); index 7% high and 11% (18 cases); dielectric constant κ 4% high and 24% (8 cases, and 2 with no value); Tauc gap 22% low and 29% (27 cases). Over amorphous materials of all sorts, they were 1% high and 2% for 50 bond lengths, and 1% high and 13% for 53 coordination numbers. Between like materials the Tauc gap did no better than predicting no change. There were too few cases to judge dielectric constant κ. No formation energy or thermal conductivity was compared.", "properties": {"density": {"bar": "met", "least_change_taken_as_resolved": "10%"}, "Young's modulus": {"bar": "missed, with an error in a change of 20%, against a bar of 13% and 44% for predicting no change", "least_change_taken_as_resolved": "22%"}, "refractive index": {"bar": "missed, with an error in a change of 11%, against a bar of 3.5% and 22% for predicting no change", "least_change_taken_as_resolved": "13%"}, "mean bond length": {"bar": "missed, with an error in a change of 2.7% among films, against a bar of 2% and 22% for predicting no change", "least_change_taken_as_resolved": "4%"}, "mean coordination number": {"bar": "missed, with an error in a change of 13% (15% among films), against a bar of 10% and 69% for predicting no change", "least_change_taken_as_resolved": "17%"}}, "failed": {"Tauc gap, between like materials": "an error in a change of 29%, against a bar of 9% and 24% for predicting no change"}}, "atoms_in_the_cell": {"Ge": 33, "Se": 32, "Te": 35}, "density_g_per_cm3": 4.764, "youngs_modulus_gpa": 18.852, "mean_coordination": 2.68, "mean_bond_length_angstrom": 2.518, "formation_energy_ev_per_atom": -0.066, "bulk_modulus_gpa": 13.422, "shear_modulus_gpa": 7.446, "failures": [], "structure_from_the_learned_potential": {"cubic_cell_side_angstrom": 14.766, "positions_angstrom": {"Ge": [[2.452, 8.484, 11.647], [2.918, 3.0, 3.869], [10.953, 4.056, 2.192], [0.214, 7.487, 12.402], [5.678, 2.921, 13.212], [6.12, 12.744, 3.338], [14.286, 11.496, 0.389], [1.107, 14.531, 10.297], [12.355, 13.652, 2.29], [12.282, 10.314, 1.295], [5.588, 1.33, 1.979], [14.231, 2.359, 2.277], [5.819, 10.211, 11.289], [7.509, 2.723, 7.289], [12.017, 1.269, 2.317], [3.736, 11.977, 6.247], [8.589, 11.686, 9.455], [6.073, 7.754, 4.753], [5.613, 6.674, 12.302], [0.08, 10.95, 3.757], [9.551, 14.306, 7.372], [12.808, 5.403, 14.662], [12.893, 4.952, 10.633], [4.328, 13.497, 9.563], [9.153, 5.774, 6.81], [11.161, 2.75, 8.245], [5.446, 9.414, 2.293], [14.257, 9.361, 9.297], [12.358, 6.141, 8.512], [2.525, 2.566, 0.317], [9.433, 11.168, 12.649], [13.218, 12.519, 11.788], [4.915, 5.616, 6.753]], "Se": [[8.116, 4.035, 5.428], [11.82, 4.532, 6.762], [2.93, 4.306, 1.896], [7.332, 12.075, 11.814], [4.54, 9.575, 4.507], [10.221, 10.17, 10.695], [11.551, 0.788, 6.976], [13.156, 8.284, 11.079], [6.06, 11.449, 1.289], [3.253, 14.167, 7.534], [1.417, 11.073, 1.755], [0.048, 11.059, 12.879], [2.908, 13.496, 11.458], [13.929, 13.821, 0.511], [6.082, 0.372, 9.904], [14.231, 7.62, 14.643], [3.66, 6.531, 10.967], [8.962, 9.705, 14.421], [5.078, 5.65, 4.363], [14.101, 14.72, 11.845], [7.453, 0.448, 6.631], [9.827, 13.81, 9.658], [7.443, 8.221, 2.891], [5.094, 2.121, 4.197], [11.218, 2.44, 0.397], [0.204, 2.365, 14.742], [7.365, 14.589, 2.477], [6.689, 2.975, 0.643], [3.36, 3.461, 13.045], [6.846, 4.626, 11.97], [7.132, 8.211, 11.233], [12.793, 2.587, 9.996]], "Te": [[3.585, 0.245, 0.761], [10.484, 2.338, 4.09], [2.542, 6.503, 7.306], [13.073, 9.049, 3.409], [10.479, 6.37, 1.182], [0.066, 2.976, 7.955], [10.383, 12.001, 1.841], [10.96, 5.446, 12.191], [0.541, 5.056, 11.563], [10.191, 7.492, 4.992], [10.125, 7.221, 9.318], [13.846, 7.826, 7.204], [5.19, 11.058, 8.881], [6.705, 7.493, 7.283], [1.048, 1.218, 4.001], [11.405, 8.845, 14.129], [0.543, 13.125, 8.183], [8.928, 3.186, 9.422], [2.033, 9.844, 9.46], [3.65, 13.209, 3.913], [13.608, 13.144, 4.5], [7.302, 11.545, 5.381], [1.552, 4.365, 5.81], [3.631, 7.906, 1.175], [12.954, 11.778, 9.205], [9.888, 12.538, 5.468], [1.913, 2.207, 9.845], [13.504, 4.801, 2.753], [6.493, 0.574, 12.411], [3.992, 10.038, 13.119], [5.641, 6.425, 0.108], [5.089, 3.352, 7.984], [10.036, 9.143, 7.201], [11.105, 13.064, 13.238], [1.336, 10.514, 5.971]]}}, "structure_relaxed_by_dft": {"cubic_cell_side_angstrom": 14.847, "positions_angstrom": {"Ge": [[2.434, 8.473, 11.754], [2.89, 3.069, 3.881], [11.058, 3.927, 2.037], [0.168, 7.522, 12.468], [5.648, 3.034, 13.323], [6.148, 12.873, 3.402], [14.377, 11.496, 0.427], [1.129, 14.555, 10.382], [12.533, 13.657, 2.391], [12.36, 10.351, 1.349], [5.577, 1.391, 2.029], [14.321, 2.345, 2.281], [5.855, 10.33, 11.369], [7.525, 2.721, 7.219], [12.134, 1.189, 2.346], [3.746, 12.085, 6.349], [8.641, 11.754, 9.579], [6.187, 7.841, 4.775], [5.628, 6.819, 12.427], [0.136, 10.977, 3.82], [9.548, 14.414, 7.47], [12.811, 5.318, 14.537], [12.947, 5.053, 10.641], [4.37, 13.617, 9.645], [9.237, 5.633, 6.749], [11.227, 2.83, 8.263], [5.548, 9.558, 2.32], [14.355, 9.376, 9.357], [12.48, 6.208, 8.482], [2.514, 2.577, 0.339], [9.479, 11.312, 12.772], [13.27, 12.545, 11.896], [4.983, 5.64, 6.757]], "Se": [[8.095, 3.969, 5.306], [11.979, 4.546, 6.754], [2.908, 4.349, 1.891], [7.381, 12.214, 11.887], [4.723, 9.739, 4.582], [10.237, 10.221, 10.871], [11.512, 0.851, 7.011], [13.201, 8.311, 11.116], [6.07, 11.629, 1.313], [3.236, 14.287, 7.608], [1.451, 11.055, 1.794], [0.029, 11.088, 12.969], [2.96, 13.565, 11.561], [14.099, 13.828, 0.603], [6.137, 0.41, 10.017], [14.177, 7.573, 14.679], [3.678, 6.54, 11.097], [8.97, 9.887, 14.58], [5.124, 5.773, 4.364], [14.178, 14.743, 11.901], [7.408, 0.394, 6.758], [9.853, 13.926, 9.746], [7.552, 8.322, 2.895], [5.062, 2.194, 4.241], [11.327, 2.193, 0.335], [0.213, 2.288, 14.822], [7.364, 14.765, 2.583], [6.673, 3.028, 0.672], [3.321, 3.497, 13.148], [6.835, 4.725, 12.1], [7.141, 8.322, 11.264], [12.848, 2.66, 10.035]], "Te": [[3.601, 0.27, 0.817], [10.498, 2.304, 4.001], [2.617, 6.502, 7.352], [13.145, 9.134, 3.505], [10.459, 6.195, 0.998], [0.072, 2.928, 8.057], [10.521, 12.078, 1.966], [11.031, 5.523, 12.25], [0.497, 5.072, 11.631], [10.143, 7.284, 4.796], [10.241, 7.405, 9.12], [14.021, 7.888, 7.226], [5.231, 11.166, 8.929], [6.796, 7.504, 7.297], [1.071, 1.233, 4.005], [11.351, 8.903, 14.288], [0.598, 13.139, 8.269], [8.95, 3.356, 9.334], [2.042, 9.849, 9.581], [3.646, 13.256, 3.977], [13.811, 13.187, 4.604], [7.451, 11.578, 5.324], [1.554, 4.389, 5.845], [3.661, 8.057, 1.242], [13.048, 11.799, 9.284], [9.967, 12.696, 5.549], [1.858, 2.188, 10.003], [13.556, 4.764, 2.714], [6.479, 0.694, 12.531], [4.018, 9.986, 13.226], [5.59, 6.495, 0.155], [5.114, 3.358, 7.949], [10.174, 9.125, 6.924], [11.135, 13.252, 13.23], [1.439, 10.519, 6.006]]}}, "run_times": ["melt and quench on a learned NEP in LAMMPS, and an anneal on PET-MAD-S 1.6, 6 runs (100 atoms): 703 to 890 s each on 4 vCPUs (AMD EPYC, Intel Xeon).", "r²SCAN+rVV10 relaxation in VASP, 6 runs (100 atoms): 306 to 1,236 s each on 16 vCPUs (AMD EPYC, Intel Xeon).", "r²SCAN response to a field in VASP, 4 runs (100 atoms): 1,524 to 3,375 s each on 16 vCPUs (AMD EPYC, Intel Xeon).", "r²SCAN+rVV10 force constants in VASP, 4 runs (100 atoms): 516 to 772 s each on 16 vCPUs (AMD EPYC, Intel Xeon).", "r²SCAN+rVV10 elastic constants in VASP, 6 runs (100 atoms): 632 to 1,698 s each on 16 vCPUs (AMD EPYC, Intel Xeon).", "HSE06 levels in VASP, 4 runs (100 atoms): 175 to 219 s each on 16 vCPUs (AMD EPYC, Intel Xeon).", "r²SCAN optical spectrum in VASP, 4 runs (100 atoms): 480 to 839 s each on 16 vCPUs (AMD EPYC, Intel Xeon)."]}